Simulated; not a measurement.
{"step": "O–H + H′₂ → O–H′ + HH′", "site": "a dangling bond on O, backed by one Al and one H", "place": "0.9 Å into the amorphous Al₂O₃ from interface 2, monolayer WSe₂ over amorphous Al₂O₃", "stack": "amorphous Al₂O₃ on monolayer WSe₂", "series": ["the step X–H + H′₂ → X–H′ + HH′ (X is the site's own atom), at the dangling bonds in a stack of amorphous Al₂O₃ on monolayer WSe₂"], "model": "The clean cell has 220 atoms and is 13.2 × 11.4 Å in the plane. It repeats 6 Å of monolayer WSe₂ and 13 Å of amorphous Al₂O₃, with no vacuum. The periodic stack alternates unstrained monolayer WSe₂ with amorphous Al₂O₃, whose outermost O atoms are 11 Å apart, across van der Waals gaps. The oxide's faces have 2.7 H atoms per nm², in six hydroxyl groups and one water molecule that is bound to Al. The oxide was melted and quenched alone, between flat walls, on the learned potential NEP89, and then annealed on the learned potential PET-MAD, while a restraint kept the film from polarising along the normal. This one was chosen from 8 that r²SCAN+rVV10 relaxed, by their energies, gaps, built-in fields and odd coordinations. r²SCAN+rVV10 aged it by keeping whichever of 126 local disturbances lowered it, and relaxed its atoms and its period. It is one model of many possible local structures.", "method": "Plane-wave PAW DFT in our DFT code, with waves that fade out about a cutoff of 510 eV and end at 561, the one k-point (¼, ¼, ¼) and 0.01 eV of Gaussian smearing. A model of springs sketched routes for this step, with its possible partners and the sides from which they meet. PET-MAD and another learned potential followed those, and proposed 1 route. The meta-GGA r²SCAN took a single point at each one's top, and relaxed the ends of each, with all atoms free in a fixed lattice. It ran a climbing-image nudged elastic band of five inner images on 1 of them. The screened hybrid HSE06 then relaxed that route's ends and band again. The values in the double range-separated hybrid HISS are single points on HSE06's structures. The values in the GGA RPBE are single points on r²SCAN's structures. In this stack r²SCAN has rVV10 and HSE06 has D3(BJ), and the others have no dispersion. The periodic images of each stage's fitted dipole are removed by this study's own model of layered dielectrics. In the model that corrects for periodic images, the sheet has its bulk crystal's permittivities over one layer's spacing, and a further 0.6 Å of vacuum, with smoothed edges, parts it from the insulator on each side. That width was fitted to the far atoms' potentials in 58 charged states of such stacks with glasses, and in five with h-BN. Every functional's start, top and end were solved with a search for lower electronic states. This is one step at one site of one model, and another mechanism can be lower. The energies have no vibrations, tunnelling or temperature.", "known_errors": "Against 10 measured activation energies of H₂'s reaction with dangling bonds and of the H's loss, with zero-point terms, HSE06 was 0.35 eV off on average (16% of their size). That missed our marks, but beat predicting no change between like cases. The others' mean misses were: HISS 0.36 eV (17%), r²SCAN 0.39 eV (18%). At the Si and Ge of a channel, its barriers counted from H₂ in the gas were on average 0.33 eV too low (21%), and its energies to free an H atom 0.48 eV too high (18%). Some of the measured barriers count from H₂ dissolved in the oxide, which could move that first error by 0.1 eV (6%) either way. Those are all in Si, SiGe, SiC or SiO₂, and no other material's, passivant's or step's energy was checked. In 162 cases drawn at random, a wider search from another seed found a top over 0.1 eV lower in r²SCAN for 11, by up to 1.05 eV (65% of its barrier). In 124 cases, VASP's r²SCAN barrier on the same structures differed by 0.01 eV on average (0.9%).", "notes": ["In HSE06 and r²SCAN the program warned that an end may lie above its minimum, which would make the barrier from it too low.", "In HSE06 the path passes a well of at least 0.21 eV, so it is more than one step, and only one of its tops was climbed."], "conventions": "The reaction energy is the end's less the start's. Each is this route's own local minimum, with the reactants or the products side by side, and their lowest form can lie well under it. Atoms keep their numbers in the clean stack, but for added ones and the site's own H, which follow those, and z runs across the layers. Each near atom is given in one periodic image, so a bond may cross the cell's edge. An IAO charge is an atom's charge in our DFT code's intrinsic atomic orbitals.", "bonds_in_HSE06": {"broken": ["O162–H221", "H222–H223"], "formed": ["O162–H222", "H221–H223"]}, "barrier_eV": {"HSE06": 1.67, "HISS": 1.79, "r²SCAN": 1.57, "RPBE": 1.56}, "reverse_barrier_eV": {"HSE06": 1.67, "HISS": 1.79, "r²SCAN": 1.57, "RPBE": 1.55}, "reaction_energy_eV": {"HSE06": 0.0, "HISS": 0.0, "r²SCAN": 0.0, "RPBE": 0.0}, "eV over the neutral passivated site alone and H₂ in the gas": {"start": {"HSE06": 0.3, "HISS": 0.48, "r²SCAN": 0.42, "RPBE": 1.07}, "top": {"HSE06": 1.97, "HISS": 2.27, "r²SCAN": 1.99, "RPBE": 2.63}, "end": {"HSE06": 0.3, "HISS": 0.48, "r²SCAN": 0.42, "RPBE": 1.08}}, "agreement_of_the_functionals": {"spread_of_the_barrier": "0.23 eV, or 14% of HSE06's barrier", "all_give_the_reaction_energy_one_sign": true}, "paths": {"HSE06": {"distance_along_it_angstrom": [0.0, 1.8, 2.52, 4.43, 6.92, 9.42, 12.88], "uncorrected_energy_eV": [0.0, 0.19, 0.09, -0.02, 0.76, 1.67, 0.0], "lengths_angstrom": {"O162–H221": [0.96, 0.97, 0.97, 0.96, 1.61, 2.23, 2.69], "O162–H222": [2.63, 2.38, 2.5, 2.64, 2.18, 1.18, 0.96], "H221–H223": [1.86, 2.04, 1.82, 1.98, 2.27, 1.16, 0.75], "H222–H223": [0.75, 0.75, 0.75, 0.75, 0.74, 1.04, 1.76]}}, "r²SCAN": {"distance_along_it_angstrom": [0.0, 2.17, 3.38, 4.73, 8.08, 10.59, 12.83], "uncorrected_energy_eV": [0.0, 0.01, 0.17, 0.41, 1.57, -0.02, 0.0], "lengths_angstrom": {"O162–H221": [0.97, 1.0, 0.97, 0.99, 2.24, 2.62, 2.7], "O162–H222": [2.62, 2.24, 2.41, 2.2, 1.21, 0.97, 0.97], "H221–H223": [1.85, 2.7, 1.88, 2.4, 1.14, 0.75, 0.75], "H222–H223": [0.75, 0.75, 0.75, 0.74, 1.01, 1.98, 1.75]}}}, "hydrogen's_vibrations_in_r²SCAN": {"moving_atoms_with_all_others_held": ["H221", "H222", "H223"], "harmonic_modes_per_cm": {"start": [317, 477, 526, 564, 652, 702, 1073, 3617, 4291], "top": ["1186i", 505, 1096, 1246, 1290, 1446, 1536, 1674, 1864], "end": [326, 468, 526, 565, 662, 706, 1070, 3617, 4285]}, "zero_point_energy_to_add_eV": {"barrier": {"H": -0.097, "D": -0.069}, "reverse_barrier": {"H": -0.097, "D": -0.069}, "reaction_energy": {"H": 0.0, "D": 0.0}}}, "rates": {"about": "Estimates as (kT/h) exp(−barrier/kT), with any zero-point term above, and with no entropy or tunnelling. They are for atoms that already lie as at that end, so the supply of a reactant isn't in them. A barrier under 0.15 eV has none, nor has a path with no top between its ends, or an end that is held or that lies over a dip. The isotope ratio is from the harmonic partition functions of the modes above. An error of 0.1 eV is a factor of 18 at 125 °C, and of 6 at 400 °C.", "forward at 125 °C": {"log10_per_second": {"HSE06": -7.0, "HISS": -8.5, "r²SCAN": -5.7, "RPBE": -5.6}, "spread_in_decades": 2.9, "rate_over_that_with_D_for_every_moving_H": 4.1}, "forward at 400 °C": {"log10_per_second": {"HSE06": 1.4, "HISS": 0.5, "r²SCAN": 2.1, "RPBE": 2.2}, "spread_in_decades": 1.7, "rate_over_that_with_D_for_every_moving_H": 3.0}, "reverse at 125 °C": {"log10_per_second": {"HSE06": -7.0, "HISS": -8.5, "r²SCAN": -5.7, "RPBE": -5.5}, "spread_in_decades": 3.0, "rate_over_that_with_D_for_every_moving_H": 4.1}, "reverse at 400 °C": {"log10_per_second": {"HSE06": 1.4, "HISS": 0.5, "r²SCAN": 2.1, "RPBE": 2.3}, "spread_in_decades": 1.8, "rate_over_that_with_D_for_every_moving_H": 3.0}}, "electrons_in_HSE06": {"gap of monolayer WSe₂, eV": 1.75, "start": {"iao_charges": {"H221": 0.39, "H222": 0.02, "H223": 0.01, "O162": -0.67}}, "top": {"iao_charges": {"H221": 0.31, "H222": 0.25, "H223": -0.26, "O162": -0.74}}, "end": {"iao_charges": {"H221": 0.01, "H222": 0.39, "H223": 0.02, "O162": -0.67}}}, "ends_in_HSE06": {"start": [{"atom": "H221", "bonds_angstrom": {"O162": 0.963}}, {"atom": "H222", "bonds_angstrom": {"H223": 0.749}}, {"atom": "H223", "bonds_angstrom": {"H222": 0.749}}, {"atom": "O162", "bonds_angstrom": {"H221": 0.963, "H217": 1.009, "Al68": 1.91}, "bond_angles_degrees": [105.4, 110.1, 117.5]}], "end": [{"atom": "H221", "bonds_angstrom": {"H223": 0.748}}, {"atom": "H222", "bonds_angstrom": {"O162": 0.963}}, {"atom": "H223", "bonds_angstrom": {"H221": 0.748}}, {"atom": "O162", "bonds_angstrom": {"H222": 0.963, "H217": 1.009, "Al68": 1.91}, "bond_angles_degrees": [105.4, 110.2, 117.4]}]}, "near_atoms_in_HSE06_angstrom": {"start": {"H223": [0.7, 0.31, 0.31], "H222": [1.37, -0.02, 0.3], "H221": [0.47, -1.53, 0.22], "H220": [-1.31, 1.54, -0.46], "O162": [0.09, -2.24, -0.31], "O166": [0.15, -0.72, -2.45], "H219": [-2.26, -0.53, -0.28], "H217": [-0.9, -2.05, -0.35], "Al82": [1.44, 0.51, -2.01], "O134": [-2.18, 1.16, -0.56], "Se5": [-0.59, -0.83, 2.39], "O145": [0.94, 1.99, -1.3], "O161": [-2.46, -1.48, -0.45], "O122": [2.62, -0.64, -1.38], "Se14": [1.08, 2.03, 2.33], "Al68": [0.79, -2.48, -2.08], "Se11": [2.76, -0.86, 2.32], "O187": [-0.43, -3.81, -2.2], "Se3": [1.11, -3.7, 2.32], "O195": [2.04, -3.8, -1.66], "Al80": [4.19, -0.83, -2.03], "Al67": [-2.04, -3.67, -2.99], "Al101": [0.73, -5.17, -2.2]}, "top, those over 0.1 Å from the start": {"H223": [0.0, 0.0, 0.0], "H222": [0.3, -0.99, 0.0], "H221": [-0.24, -0.25, -1.11], "H220": [-1.43, 1.53, -0.32], "O162": [0.57, -2.13, -0.2], "O166": [-0.06, -0.46, -2.18], "H219": [-2.35, -0.52, -0.16], "H217": [-0.28, -2.56, -0.09], "Al82": [1.46, 0.56, -2.14], "O134": [-2.32, 1.25, -0.53], "Se5": [-0.63, -1.08, 2.39], "O145": [1.19, 2.06, -1.37], "O161": [-2.61, -1.43, -0.39], "O122": [2.49, -0.8, -1.56], "Se14": [1.03, 1.76, 2.31], "Al68": [1.1, -2.36, -1.94], "Se11": [2.7, -1.09, 2.3], "O187": [-0.29, -3.65, -2.13], "Se3": [1.05, -3.94, 2.31], "O195": [2.18, -3.83, -1.65], "Al67": [-1.92, -3.52, -2.92], "Al101": [0.8, -5.07, -2.19]}, "end, those over 0.1 Å from the start": {"H223": [1.37, -0.02, 0.3], "H222": [0.47, -1.52, 0.22], "H221": [0.7, 0.31, 0.31]}}, "run_times": ["r²SCAN relaxation in our DFT code (220 atoms): 133 s on 16 vCPUs (AMD EPYC).", "r²SCAN single point with a search for lower states in our DFT code, 4 runs (220 to 222 atoms): 286 to 776 s each on 16 vCPUs (AMD EPYC, Intel Xeon).", "sketches of the reaction's routes from a model of springs: 4 s on 2 vCPUs (AMD EPYC).", "searches for saddles and their ends with a learned potential, and not DFT (222 atoms): 107 s on one shared H100.", "search of the reaction's routes with the learned potential PET-MAD (222 atoms): 469 s on 16 vCPUs (Intel Xeon).", "r²SCAN single point in our DFT code (222 atoms): 89 s on 16 vCPUs (Intel Xeon).", "r²SCAN relaxation of a reaction's end in our DFT code, 2 runs (222 atoms): 258 to 262 s each on 16 vCPUs (AMD EPYC 9755, Intel Xeon).", "r²SCAN elastic band in our DFT code (222 atoms): 2,333 s on 16 vCPUs (AMD EPYC 9755).", "HSE06 relaxation in our DFT code (220 atoms): 34 s on one H200.", "HSE06 single point with a search for lower states in our DFT code (220 atoms): 45 s on one H200.", "HSE06 relaxation of a reaction's end in our DFT code, 2 runs (222 atoms): 448 to 1,240 s each on 16 vCPUs (AMD EPYC, Intel Xeon).", "HSE06 elastic band in our DFT code (222 atoms): 2,849 s on 32 vCPUs (AMD EPYC).", "HSE06 single point with a search for lower states in our DFT code, 3 runs (222 atoms): 695 to 1,547 s each on 32 vCPUs (AMD EPYC, Intel Xeon).", "HISS single point with a search for lower states in our DFT code, 3 runs (222 atoms): 840 to 2,491 s each on 32 vCPUs (AMD EPYC, Intel Xeon).", "HISS single point with a search for lower states in our DFT code (220 atoms): 72 s on one H100.", "RPBE single point with a search for lower states in our DFT code, 4 runs (220 to 222 atoms): 66 to 206 s each on 16 vCPUs (AMD EPYC, Intel Xeon).", "r²SCAN displacements of hydrogen in our DFT code, 3 runs (222 atoms): 386 to 722 s each on 16 vCPUs (Intel Xeon)."]}